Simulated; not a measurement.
{"formula": "LaMg2NbN4", "space_group": "Pmn2_1", "property": "effective masses", "method": {"name": "r²SCAN without spin–orbit coupling or phonons, as the bare bands' conductivity masses, averaged over each edge's carriers at 300 K", "program": "The DFT code and BoltzTraP2 26.3.1", "known_error": "In our tests against HSE06 with spin–orbit coupling, r²SCAN's mean masses were 8% off for the electrons of 12 semiconductors and 13% off for the holes of nine, which were mostly too light."}, "notes": ["A carrier's mass is the harmonic mean over directions.", "The distance to the next band is the least at one k-point, among the states within 0.1 eV of the edge.", "Coordinates of k are in the reciprocal axes of the conventional cell.", "The remaining notes are on the crystal's structure and ground state.", "The gap in r²SCAN is typically 20 to 30% too narrow, by our tests."], "values": {"electron_mass_mₑ": 0.72, "electron_masses_by_direction_mₑ": {"along a": 0.51, "along c": 0.87, "along b": 0.92}, "electron_density_of_states_mass_mₑ": 0.74, "effective_density_of_conduction_states_at_300_K_per_cm3": 1.6e+19, "conduction_bottom_at": "Γ", "distance_to_the_next_conduction_band_eV": 0.24, "hole_mass_mₑ": 2.0, "hole_masses_by_direction_mₑ": {"along a": 0.84, "along b": 3.8, "along c": 13}, "hole_density_of_states_mass_mₑ": 3.5, "effective_density_of_valence_states_at_300_K_per_cm3": 1.6e+20, "valence_top_at": "zone-boundary point k = (0, 0.5, 0)", "distance_to_the_next_valence_band_eV": 0.03}, "structure": {"cell": {"a": 7.4, "b": 5.938, "c": 5.465}, "sites": [["La", "2a", 0, 0.1776, 0], ["Mg", "4b", 0.2493, 0.3316, 0.4846], ["Nb", "2a", 0, 0.8056, 0.4797], ["N", "2a", 0, 0.1352, 0.5322], ["N", "2a", 0, 0.786, 0.1245], ["N", "4b", 0.2162, 0.6608, 0.6055]], "relaxed_in": "r²SCAN", "starting_structure": "a calculated one from the Alexandria database"}, "ground_state": {"method": "r²SCAN", "program": "dft", "energy_above_hull_meV_per_atom": 10, "magnetic_order": "none"}, "run_times": {"this_property": ["r²SCAN single point with band energies, 2 runs (16 atoms, 36 k-points): 14 s (bands at 21 k-points) and 25 s (bands at 45 k-points) on 4 vCPUs (AMD EPYC).", "r²SCAN single point with band energies, 4 runs (16 atoms, 36 k-points): from 20 s (bands at 256 k-points) to 26 s (bands at 320 k-points) on 16 vCPUs (AMD EPYC), summing to 89 s.", "BoltzTraP2, band interpolation and Boltzmann transport (16 atoms, 6 bands, 521 irreducible k-points): 17 s on 4 vCPUs (AMD EPYC).", "Together these used 27 vCPU-minutes."]}}